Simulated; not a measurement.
{"formula": "Sr3Lu4O9", "space_group": "R3", "property": "lattice thermal conductivity", "of": {"temperature_K": 600}, "method": {"name": "the phonons' Boltzmann equation with three-phonon, four-phonon and isotope scattering, and wave-like tunnelling between branches, on forces from r²SCAN", "program": "The DFT code, phono3py 4.13 and FourPhonon 1.3, with our own scripts for the force constants", "known_error": "In our test of r²SCAN near 300 K on 7 crystals with such strongly damped phonons, it was typically a factor of 1.4 from the measured value, and mostly too low."}, "notes": ["The crystal is taken as perfectly ordered, and any mixing of its elements on one kind of site, as in a solid solution, would usually lower the conductivity, and greatly if their masses differ widely.", "The conductivity is a mean over directions, for the perfect lattice as it is at 0 K, whether or not that survives to this temperature.", "The force constants were fitted to the forces in 92 randomly displaced supercells, with Born charges found by perturbation theory with r²SCAN.", "The strongest bonds set the cubic forces' share, which says little of a loosely held atom.", "The carriers' medians are weighted by the heat that each mode carries, and that of the free path needn't be the product of the other two. These medians follow whichever modes still carry the heat, so more scattering can raise them.", "Branches are counted from the lowest at each wavevector.", "The phonons' mesh has 441 wavevectors, and a listed mode's share of the heat is that of all its equivalent wavevectors together. The modes nearest Γ also stand for the longer waves that the mesh misses, so their shares, and those of the lowest frequencies, depend on the mesh.", "Tunnelling between branches is in the conductivity, and is left out of the shares of the heat and of the medians.", "The grains' walls are taken to scatter every phonon. The values by axis within one grain have the bulk crystal's tunnelling.", "An element's sites are numbered in the order in which the structure lists them.", "Wavevectors q are in the reciprocal axes of the conventional cell.", "The remaining notes are on the crystal's structure and ground state.", "The gap in r²SCAN is typically 20 to 30% too narrow, by our tests."], "caution": "Some of these results are doubtful; see the notes after them.", "values": {"conductivity_W_per_m_K": 2.2, "conductivity_by_axis_W_per_m_K": {"a": 2.2, "b": 2.2, "c": 2.3}, "isotopically_pure_conductivity_W_per_m_K": 2.2, "conductivity_in_100_nm_grains_W_per_m_K": 1.8, "conductivity_by_axis_within_one_100_nm_grain_W_per_m_K": {"a": 1.8, "b": 1.8, "c": 1.8}, "frequency_below_which_heat_is_carried_in_100_nm_grains_cm-1": {"50%": 51, "90%": 144}, "percent_of_heat_by_the_lowest_three_branches_in_100_nm_grains": 71, "lattice_thermal_diffusivity_mm2_per_s": 0.87, "isochoric_heat_capacity_MJ_per_m3_K": 2.58, "heat_carriers": {"median_free_path_nm": 36, "median_speed_km_per_s": 2.6, "median_lifetime_ps": 8.9, "percent_of_heat_capacity_that_carries_half_the_heat": 0.34}, "frequency_below_which_heat_is_carried_cm-1": {"50%": 50, "90%": 123}, "percent_of_heat_by_frequency_cm-1": {"0 to 40": 34, "40 to 60": 40, "60 to 80": 6, "80 to 100": 6, "100 to 120": 3, "120 to 140": 3, "140 to 160": 2, "160 to 180": 1, "over 180": 5}, "percent_of_heat_by_branch": {"1": 21, "2": 27, "3": 31, "4": 1, "5": 2, "6": 4, "7 to 48": 14}, "modes_that_carry_the_most_heat": [{"branch": 3, "at": "q = (1/7, 0, 0)", "equivalent_wavevectors": 6, "frequency_cm-1": 50, "speed_km_per_s": 5.1, "lifetime_ps": 9.8, "percent_of_heat": 7.9}, {"branch": 3, "at": "q = (0, 0, 1/3)", "equivalent_wavevectors": 2, "frequency_cm-1": 26, "speed_km_per_s": 5.7, "lifetime_ps": 56, "percent_of_heat": 7.7}, {"branch": 2, "at": "q = (1/7, 0, 0)", "equivalent_wavevectors": 6, "frequency_cm-1": 26, "speed_km_per_s": 2.6, "lifetime_ps": 24, "percent_of_heat": 5.2}, {"branch": 3, "at": "q = (1/7, 0, 1/3)", "equivalent_wavevectors": 6, "frequency_cm-1": 53, "speed_km_per_s": 4.9, "lifetime_ps": 7.5, "percent_of_heat": 4.7}, {"branch": 3, "at": "q = (0, 1/7, 1/3)", "equivalent_wavevectors": 6, "frequency_cm-1": 53, "speed_km_per_s": 4.9, "lifetime_ps": 7.6, "percent_of_heat": 4.7}, {"branch": 1, "at": "q = (0, 1/7, 1/3)", "equivalent_wavevectors": 6, "frequency_cm-1": 28, "speed_km_per_s": 2.5, "lifetime_ps": 21, "percent_of_heat": 3.4}, {"branch": 2, "at": "q = (0, 1/7, 1/3)", "equivalent_wavevectors": 6, "frequency_cm-1": 30, "speed_km_per_s": 3.1, "lifetime_ps": 13, "percent_of_heat": 3.3}, {"branch": 1, "at": "q = (1/7, 0, 1/3)", "equivalent_wavevectors": 6, "frequency_cm-1": 28, "speed_km_per_s": 2.5, "lifetime_ps": 18, "percent_of_heat": 3.0}], "heat_capacity_weighted_anharmonic_linewidth_percent_of_frequency": 7.1, "cubic_forces_at_classical_thermal_displacements_percent_of_harmonic": 22, "four_phonon_percent_of_heat_carrying_phonons_scattering": 12, "tunnelling_percent_of_conductivity": 29}, "structure": {"cell": {"a": 5.862, "c": 24.71}, "sites": [["Sr", "3a", 0, 0, 0], ["Sr", "3a", 0, 0, 0.1704], ["Sr", "3a", 0, 0, 0.568], ["Lu", "3a", 0, 0, 0.3047], ["Lu", "3a", 0, 0, 0.4296], ["Lu", "3a", 0, 0, 0.743], ["Lu", "3a", 0, 0, 0.8685], ["O", "9b", 0.0218, 0.6133, 0.0351], ["O", "9b", 0.0821, 0.3449, 0.4775], ["O", "9b", 0.0875, 0.7491, 0.9188]], "relaxed_in": "r²SCAN", "starting_structure": "a guess, made by putting other elements into another crystal's structure, and relaxing or resizing it with learned potentials"}, "ground_state": {"method": "r²SCAN", "program": "dft", "energy_above_hull_meV_per_atom": 53, "magnetic_order": "none"}, "notes_on_the_results": {"notes": ["The conductivity would be 10% higher without four-phonon scattering, and unchanged in the relaxation-time approximation.", "Our own correction for the longest sound waves, which phono3py's mesh samples poorly, gives 11% of the conductivity.", "Tunnelling isn't calculated again for the mean values without four-phonon scattering, with one isotope of each element and in grains, but is held at 0.64 W/(m K).", "By the fitted force constants, the lowest optical mode at Γ is 76 cm⁻¹, moving the atoms mostly along c, with 78% of its kinetic energy on Sr (77% on Sr3) and 17% on Lu; and the lowest mode of the waves that double the cell, at q = (0, 0, 3/2), is 43 cm⁻¹, moving the atoms mostly perpendicular to c, with 56% of its kinetic energy on Lu (31% on Lu4 and 13% on Lu1), 32% on Sr (17% on Sr3 and 13% on Sr2) and 13% on O.", "At 600 K its phonons are strongly damped. Heat then also shifts their frequencies, which is left out, and can change the value by a third or more.", "A separate calculation of its harmonic spectrum, by frozen waves, found no imaginary mode at its own wavevectors."]}, "run_times": {"this_property": ["Drawing of randomly displaced supercells: 2 s on 4 vCPUs (Intel Xeon).", "r²SCAN single point, 78 runs: from 10 s (48 atoms, 2×2×2 k-mesh) to 46 s (80 atoms, 2×2×2 k-mesh) on 16 vCPUs, summing to 26 min.", "r²SCAN single point, 18 runs: from 26 s (64 atoms, 2 k-points) to 59 s (64 atoms, 4 k-points) on 4 vCPUs, summing to 12 min.", "r²SCAN DFPT permittivity and Born charges with their ground state (16 atoms, 49 k-points, further k-points of its own for the field's response): 19 s on 16 vCPUs (AMD EPYC).", "phono3py and FourPhonon, phonon Boltzmann transport with three-phonon scattering and randomly sampled four-phonon processes, after a fit of force constants to given forces (16 atoms, 441 three-phonon q-points): 6.2 min on 16 vCPUs (AMD EPYC).", "Together these used 9.4 vCPU-hours."]}}